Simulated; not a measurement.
{"formula": "NiPd3", "space_group": "Cmcm", "property": "electric field gradients and quadrupole couplings", "method": {"name": "r²SCAN", "program": "our DFT code", "known_error": "These runs use our DFT code's usual PAW data, as the ground state did."}, "notes": ["The gradients are for atoms at rest. Vzz is the tensor's principal value of largest size. A coupling is the size of eQVzz/h, for the isotope's tabulated quadrupole moment Q (Stone, IAEA, INDC(NDS)-0833, 2021). A site's number counts its element's sites in the structure's order.", "The remaining notes are on the crystal's structure and ground state.", "r²SCAN can give a metal moments that are too large, or that the real one lacks, and can choose the wrong order."], "caution": "Some of these results are doubtful; see the notes after them.", "values": {"sites": {"Ni": {"Vzz_1e21_V_per_m2": 3.51, "asymmetry": 0.44, "Vzz_axis": "towards a neighbouring Pd", "isotope": "61Ni", "quadrupole_coupling_size_MHz": 13.7, "highest_NQR_line_MHz": 7.09}, "Pd1": {"Vzz_1e21_V_per_m2": null}, "Pd2": {"Vzz_1e21_V_per_m2": 1.67, "asymmetry": 0.22, "isotope": "105Pd", "quadrupole_coupling_size_MHz": 26.7, "highest_NQR_line_MHz": 7.93}}}, "structure": {"cell": {"a": 7.533, "b": 7.823, "c": 3.832}, "sites": [["Ni", "4c", 0, 0.1268, 0.25], ["Pd", "4c", 0, 0.6244, 0.25], ["Pd", "8g", 0.238, 0.877, 0.25]], "relaxed_in": "r²SCAN", "starting_structure": "a calculated one from the Alexandria database"}, "ground_state": {"method": "r²SCAN", "program": "our DFT code", "energy_above_hull_meV_per_atom": 32, "magnetic_order": "ferromagnetic"}, "notes_on_the_results": {"notes": ["In 10²¹ V/m², Vzz comes out as −0.35 (asymmetry 0.01) at Pd1. That isn't given as a value, since it changes much with the k-points.", "The gradient at Pd2 is what is left of large parts that cancel. In our repeats of gradients over 0.3 × 10²¹ V/m² that passed our other checks, our DFT code's and VASP's sizes differed by over a quarter at 3 of 36 sites of Pd.", "The gradient at Ni is less sure than the known error says. In our repeats of gradients over 0.3 × 10²¹ V/m² that passed our other checks, our DFT code's and VASP's sizes differed by over a quarter at 17 of 48 sites of Ni, against 4% of the sites of most other elements.", "At Pd2, a coarser mesh of k-points may change the gradient by up to a quarter, or by 0.04 × 10²¹ V/m² where it is small.", "The gradients are those of the magnetic state, whose order, uneven filling of the orbitals or slight distortion can give a site a gradient or an asymmetry that the structure's symmetry forbids. Where it makes a site's atoms differ, the largest is given. Vzz runs from +1.43 to +1.67 at Pd2. An NQR line leaves out the hyperfine field of that order, which would split it.", "The remaining notes are on the crystal's structure and ground state.", "The crystal lies 32 meV per atom above another structure of this formula, one built by analogy with a form of NiPdPt₂, in space group P4/mmm.", "A distortion to a lower symmetry shifts atoms by up to 0.02 Å, which is averaged out in the structure that is given."]}, "run_times": {"this_property": ["Our DFT code, r²SCAN single point with electric field gradients (32 atoms, 252 k-points, spin-polarised): 3.9 min on 16 vCPUs (Intel Xeon).", "Our DFT code, r²SCAN single point with electric field gradients on a coarser k-mesh as a check, 3 runs (32 atoms, 112 k-points, spin-polarised): 2.0 to 2.7 min each on 16 vCPUs (Intel Xeon), summing to 7.1 min.", "Our DFT code, r²SCAN search for the lowest filling of the orbitals with electric field gradients on a coarser k-mesh as a check (32 atoms, 112 k-points, spin-polarised): 6.2 min on 16 vCPUs (Intel Xeon).", "Together these used 4.6 vCPU-hours."]}}